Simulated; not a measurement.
{"formula": "BaSn2S5", "space_group": "Pccn", "property": "the gap in a hybrid whose share of exact exchange follows the crystal's screening", "method": {"name": "a dielectric-dependent hybrid, starting from the crystal as relaxed in r²SCAN+rVV10", "program": "dft", "run_in": "DD-r²SCANH with spin–orbit coupling", "in_general": "DD-r²SCANH is r²SCAN with a share 1/ε∞ of exact exchange at every range. Elements beyond Ni bring spin–orbit coupling, except beside some lanthanides. Zero-point motion, narrowing wide gaps by up to 1 eV, is omitted. Allowing for both, over 39 solids (Riemelmoser et al., 2026, Nat. Commun. 17, 8323) its mean error was 0.1 eV for gaps under 4.5 eV and 0.4 above. HSE06 rivals it only below 2 eV. The DFT code gives the permittivity and the levels, and our own scripts find the band edges among them.", "caveats": ["This hybrid has no fitted number, but its authors chose r²SCAN as its base by agreement with measured band gaps, and this crystal may have been among those compared."]}, "values": {"band_gap_by_DD-r²SCANH_in_eV": 2.9, "excess_of_the_least_direct_gap_over_the_band_gap_by_DD-r²SCANH_in_eV": 0.06, "electronic_permittivity_by_r²SCAN": 6.21}, "structure": {"cell": {"a": 6.673, "b": 10.693, "c": 11.352}, "sites": [["Ba", "4c", 0.25, 0.25, 0.1979], ["Sn", "8e", 0.2463, 0.5597, 0.4716], ["S", "4d", 0.25, 0.75, 0.3438], ["S", "8e", 0.0499, 0.5287, 0.6505], ["S", "8e", 0.0708, 0.1357, 0.4364]], "relaxed_in": "r²SCAN+rVV10", "starting_structure": "a measured one from the Crystallography Open Database"}, "notes_on_the_results": {"notes": ["The DFT code calculated the crystal as relaxed in r²SCAN+rVV10, with no atom moved, in the dielectric-dependent hybrid DD-r²SCANH, which here is r²SCAN with 16.1% exact exchange at every range.", "That share is the inverse of the electronic permittivity, which by perturbation theory in r²SCAN is 6.21, the mean of the principal values 5.57, 6.41 and 6.64.", "Band gap in DD-r²SCANH, with spin–orbit coupling: 2.90 eV, indirect, from a point near k = (0, 0, 0.39) to Γ. At their nearest, the two edges' k-points lie 0.22 Å⁻¹ apart. The least direct gap is 2.96 eV, at Γ. Without the coupling the band gap is the same. The change that the coupling makes was found on a coarser k-mesh. Here k is in the reciprocal axes of the conventional cell."]}, "run_times": {"this_calculation": ["r²SCAN DFPT permittivity and Born charges with their ground state (32 atoms, 24 k-points, further k-points of its own for the field's response): 65 s on 16 vCPUs (AMD EPYC).", "r²SCAN-based global hybrid single point with band energies, 2 runs (32 atoms): 2.2 min (8 k-points, bands at 6 k-points) and 2.5 min (12 k-points, bands at 8 k-points) on 32 vCPUs (AMD EPYC).", "r²SCAN+SOC single point with band energies (32 atoms, 12 k-points, with a search for the band edges over many further k-points): 57 s on 16 vCPUs (Intel Xeon).", "r²SCAN-based global hybrid+SOC single point with band energies (32 atoms, 8 k-points, bands at 1 k-point): 9.3 min on 32 vCPUs (AMD EPYC).", "Together these used 8.0 vCPU-hours."]}}